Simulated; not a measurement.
{"subject": "Diffusion of one Al adatom on Si(111), with one CH₃ on each top Si atom", "series": ["Adatoms on Si(111), with one CH₃ on each top Si atom, in which the adatom changes"], "substrate": "The cell has C₉H₃₆Si₅₄ and one adatom, in 11.53 × 11.53 Å at 120°, and is 26.4 Å high. The slab was cut from the bulk crystal, with 3 bilayers and an H-capped back. The lowest bilayer and its H are held. Its lattice constants are r²SCAN+rVV10's. The clean slab was relaxed in each semilocal method, also from one random shake, which found nothing lower by over 0.02 eV.", "method": {"r²SCAN+rVV10": "Plane-wave PAW in the DFT code, with a cutoff of 510 eV (the middle of a smooth one), 2 × 2 k-points centred on Γ, Gaussian smearing of 0.01 eV extrapolated to zero, and a dipole correction. Spin is collinear, with a free moment. Each site and saddle is converged to 0.03 eV/Å on DFT's own forces, and each saddle's DFT curvature along its path is negative or nearly zero, unless a doubt says otherwise. Forces had an SCF tolerance of 1e-6 eV an atom, which is looser than the default. Each energy had the default, and the program's search for lower electronic states.", "rev-vdW-DF2": "Converged in the same way in the same cell, with a cutoff of 510 eV. Its points began at r²SCAN+rVV10's, and it had no search of its own for other sites or paths.", "PBEsol": "Converged in the same way in the same cell, with a cutoff of 510 eV. Its points began at r²SCAN+rVV10's, and it had no search of its own for other sites or paths.", "HSE06+D3(BJ)": "Single points on r²SCAN+rVV10's structures, at 510 eV, with the search for lower electronic states. D3 has its published weights, under which its coefficients can jump along a path, so the barriers are HSE06's without it. Only each route's highest saddle was repeated.", "search": "The learned potential PET-MAD-S v1.6.0, corrected to this case's 457 r²SCAN+rVV10 points, proposed the structures. From 8 unlike places it found 46 sites and traced 72 paths between sites. Exchange with the surface's atoms isn't covered. Those counts may include copies that differ only by a turn of a methyl group. Every energy here is DFT's, but which sites a saddle joins, and the stability of each point in other directions, rest on that corrected potential. Two uncorrected potentials also relaxed starts on and between the surface's caps. DFT tried 4 proposals of theirs, which gave a site under the lowest until then. Routes that stop at a minimum beneath the surface weren't sought.", "left_out": "The energies have no zero-point or thermal part, and no spin–orbit coupling. The cell is neutral, and the surface has no defects but those named."}, "known_errors": ["Against 87 measured barriers on flat faces, mostly of metals, r²SCAN+rVV10's median error is 26% (0.08 eV), more often too high than too low, which misses our mark of 20%. Between cases that share an adatom or a substrate and differ by over 0.1 eV, it has the right order in 169 of 186 pairs, with a mean error of 47% of the mean difference. The measurements have errors too, and those of different laboratories sometimes differ severalfold. Only 9 of them aren't on metals (Ge(001), Si(001), TiO2(110), graphene), and there the median error is 31% (0.09 eV), or 26% in PBEsol.", "Against 26 measured adsorption energies of metal atoms, nearly all on metals, r²SCAN+rVV10's median error is 26% (0.53 eV; always guessing the measured median gives 15%), and it binds too strongly in 21. That misses our mark of 10%.", "A harder search from other starts, begun on another potential, was made for 19 random cases of this sort (4 slower ones, on the less symmetric faces above all, had not ended, and may do worse). It changed 1 of 18 barriers by over 0.03 eV (+0.12 eV), and 3 more had a value in only one of the searches. Rearranged structures are only met by chance, and it met one over 0.1 eV below the usual search's lowest in 4 of those cases. In one its lowest site was 0.1 eV (3%) lower.", "Thicker or wider slabs of this sort weren't tried with an adatom."], "meanings": "An adsorption energy is from the clean slab and the free atom, and is negative where the atom binds. A barrier for hopping is the highest saddle on the lowest route that was found from the adatom's lowest site to a copy of it, less that site's energy. A structure counts as rearranged, and not as a site, if an atom of the slab has left its place, or if the adatom lies over 2 Å below where it would touch the slab from above (by covalent radii). The capping C isn't counted in that height, so a site may lie between the caps or under them. At a site no such C has come off the slab. Hydrogen isn't counted in that height, and at a site the hydrogens may have turned, and one may have left its atom, by up to 4.2 Å.", "doubts": ["Some of these results are doubtful; see the notes after them."], "energies_eV": {"adsorption energy at the search's lowest site, which is only metastable": {"r²SCAN+rVV10": -0.23, "rev-vdW-DF2": -0.235, "PBEsol": -0.261, "HSE06+D3(BJ)": -0.349}, "adsorption energy in a structure with a surface bond to H opened": {"r²SCAN+rVV10": -0.88, "rev-vdW-DF2": -0.64, "PBEsol": -0.798}}, "not_found": ["r²SCAN+rVV10 has no barrier for hopping in the easiest direction, as its search ended with no route whose site and highest saddle it had both matched to converged ones."], "agreement_between_methods": ["The adsorption energy spans 0.119 eV among these 4 methods, or 44% of their mean size.", "The adsorption energy in a structure with a surface bond to H opened spans 0.240 eV among these 3 methods, or 31% of their mean size.", "They agree on the sign of each energy that more than one of them gives."], "sites_and_saddles_in_r²SCAN+rVV10": {"lowest site": {"nearest_neighbours_A": "1 H at 2.67, 1 H at 2.98, 1 H at 3.06, 1 H at 3.38, 1 C at 3.40, 1 H at 3.47, 1 C at 3.48", "height_over_the_clean_slab's_outermost_atom_A": 2.47, "most_displaced_atom_of_the_slab_but_any_H_that_keeps_its_bond": "C, by 0.03 Å", "adatom's_Bader_charge_e": 0.06, "adatom's_Hirshfeld_moment_muB": 0.85, "cell's_moment_muB": 1.0, "highest_filled_and_lowest_empty_level_at_the_sampled_k_points_from_the_vacuum_eV": {"r²SCAN+rVV10": [-3.26, -2.9], "HSE06+D3(BJ)": [-3.41, -2.73]}, "atoms_around_the_adatom_A": "Al 0.00 0.00 0.00; H -0.19 0.79 -2.55; H 1.45 -0.79 -2.48; H -0.01 -1.80 -2.48; H -1.87 1.37 -2.46; C -0.88 1.58 -2.87; H 1.96 1.50 -2.44; C 1.01 -1.72 -2.86; H -2.41 -0.84 -2.44; H -0.52 2.53 -2.47; H 1.59 -2.55 -2.45"}, "structure with a surface bond to H opened": {"found": "Apart from the search, by a relaxation that began with the atom inside such a bond. Here one C–H bond has gone from 1.09 to 3.06 Å, with that H 1.60 Å from the adatom. Any other method relaxed this structure.", "nearest_neighbours_A": "1 H at 1.60, 1 C at 1.97", "height_over_the_clean_slab's_outermost_atom_A": 1.07, "most_displaced_atom_of_the_slab_but_any_H_that_keeps_its_bond": "H, by 2.36 Å, with its neighbours 1 Al at 1.60 Å", "adatom's_Hirshfeld_moment_muB": 0.65, "atoms_around_the_adatom_A": "Al 0.00 0.00 0.00; H -0.41 1.34 0.78; C 1.38 0.16 -1.41; H -1.77 -0.69 -1.19; H 1.89 1.09 -1.14; H 2.09 -0.64 -1.18; H -2.00 1.11 -1.15; H -0.24 -2.39 -1.02; C -2.42 0.15 -1.50; H 0.04 2.76 -1.08; H -3.37 0.01 -0.97; Si 1.26 0.15 -3.30; C -0.66 -3.29 -1.48; C -0.62 3.53 -1.48; H -1.61 3.36 -1.06; H -1.68 -3.41 -1.10; H 2.19 -3.26 -1.06; H 2.21 3.34 -1.06"}}, "clean_surface": {"band_edges_on_a_Γ_centred_3x3_mesh_from_the_vacuum_eV": {"r²SCAN+rVV10": [-3.96, -2.72], "HSE06+D3(BJ)": [-4.23, -2.56]}, "the_same_at_the_k_points_of_the_adatom's_runs,_which_can_miss_the_edges": {"r²SCAN+rVV10": [-3.96, -2.73], "HSE06+D3(BJ)": [-4.23, -2.56]}}, "free_atom": {"moment_muB": {"r²SCAN+rVV10": 1.0, "rev-vdW-DF2": 1.0, "PBEsol": 1.0, "HSE06+D3(BJ)": 1.0}}, "notes_on_the_results": {"doubts": ["The search's lowest site opens no bond of the surface's caps. A separate start, with the atom inside one of the surface's bonds to H, ended with one C–H bond open, 0.65 eV lower in r²SCAN+rVV10. So any barriers are those of a metastable adatom, and the barrier to that reaction wasn't calculated.", "The search in r²SCAN+rVV10 stopped at its limit of paths or time, with rival routes untraced, so a barrier may be too high."]}, "run_times": ["r²SCAN+rVV10 relaxation of a clean slab (99 atoms): 86 s on 16 vCPUs (AMD EPYC).", "search for sites and paths on the learned potential PET-MAD-S v1.6.0 (100 atoms): 283 s on 8 vCPUs (AMD EPYC).", "r²SCAN+rVV10 single points that steer the search in the DFT code, 59 runs (100 atoms): 27 to 2,090 s each on 16 vCPUs (AMD EPYC, AMD EPYC 9755, Intel Xeon, Intel Xeon 6975P-C, Intel Xeon Platinum 8488C).", "search for sites and paths on the learned potential PET-MAD-S v1.6.0, corrected to the DFT points so far (100 atoms): 6,083 s on 8 vCPUs (Intel Xeon).", "search for sites and paths on the learned potential PET-MAD-S v1.6.0, corrected to the DFT points so far, 14 runs (100 atoms): 7,150 to 16,030 s each on 16 vCPUs (AMD EPYC, Intel Xeon).", "r²SCAN+rVV10 points that settle a minimum, and its search for lower states, in the DFT code, 4 runs (100 atoms): 492 to 1,382 s each on 16 vCPUs (AMD EPYC, Intel Xeon).", "r²SCAN+rVV10 points that settle a saddle, and its search for lower states, in the DFT code, 10 runs (100 atoms): 215 to 788 s each on 16 vCPUs (AMD EPYC, AMD EPYC 9755, Intel Xeon, Intel Xeon Platinum 8488C).", "r²SCAN+rVV10 single points that steer the search in the DFT code, 57 runs (100 atoms): 9 to 38 s each on one H100.", "r²SCAN+rVV10 points that settle a minimum, and its search for lower states, in the DFT code, 14 runs (100 atoms): 44 to 283 s each on one H100.", "r²SCAN+rVV10 points that settle a saddle, and its search for lower states, in the DFT code, 12 runs (100 atoms): 36 to 170 s each on one H100.", "search for sites between the caps, on the learned potential PET-MAD-S v1.6.0 (100 atoms): 72 s on 16 vCPUs (AMD EPYC).", "search for sites between the caps, on the learned potential PET-OMat-S v1.0.0 (100 atoms): 137 s on 16 vCPUs (Intel Xeon).", "r²SCAN+rVV10 single point of a clean slab, with the search for lower states, in the DFT code (99 atoms): 66 s on 16 vCPUs (AMD EPYC).", "r²SCAN+rVV10 states of a free atom in the DFT code (1 atoms): 249 s on 8 vCPUs (AMD EPYC).", "r²SCAN+rVV10 single point of a clean slab, for its band edges, in the DFT code (99 atoms): 8 s on one H200.", "rev-vdW-DF2 relaxation of a clean slab, 2 runs (99 atoms): 27 to 141 s each on 16 vCPUs (AMD EPYC).", "rev-vdW-DF2 points that settle a minimum, and its search for lower states, in the DFT code, 2 runs (100 atoms): 28 s each on one H100.", "PBEsol relaxation of a clean slab, 2 runs (99 atoms): 20 to 105 s each on 16 vCPUs (AMD EPYC, Intel Xeon).", "PBEsol points that settle a minimum, and its search for lower states, in the DFT code, 2 runs (100 atoms): 47 to 76 s each on one H100.", "rev-vdW-DF2 single point of a clean slab, with the search for lower states, in the DFT code (99 atoms): 82 s on 16 vCPUs (AMD EPYC).", "rev-vdW-DF2 states of a free atom in the DFT code (1 atoms): 164 s on 8 vCPUs (AMD EPYC).", "PBEsol single point of a clean slab, with the search for lower states, in the DFT code (99 atoms): 137 s on 16 vCPUs (Intel Xeon).", "PBEsol states of a free atom in the DFT code (1 atoms): 78 s on 8 vCPUs (AMD EPYC).", "HSE06+D3(BJ) single point of a clean slab, with the search for lower states, in the DFT code (99 atoms): 576 s on 32 vCPUs (AMD EPYC 9755).", "HSE06+D3(BJ) states of a free atom in the DFT code (1 atoms): 80 s on 8 vCPUs (AMD EPYC).", "HSE06+D3(BJ) single point of a clean slab, for its band edges, in the DFT code (99 atoms): 78 s on 32 vCPUs (AMD EPYC 9755).", "HSE06+D3(BJ) single points, with the search for lower states, in the DFT code (100 atoms): 32 s on one H100."]}